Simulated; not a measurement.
{"formula": "La6InBi2Te3", "space_group": "C2/m", "property": "Bader charges", "method": {"name": "r²SCAN+rVV10, with Bader's analysis of the density", "program": "our DFT code", "known_error": "In our tests on over 100 crystals, our DFT code's and VASP's mean charges of an element differed by 0.01 e in the median, and by about 0.3 e at most, in perchlorates, where our DFT code's match a calculation with all the electrons."}, "notes": ["Sites are numbered by element in the order of the structure's list, and are given only where an element's atoms differ by 0.05 e or more.", "A Bader charge is not an oxidation state: in a salt it's usually smaller, and in an alloy it also counts how the atoms share the space.", "Our own script averages the atoms' charges, and gives any maximum of the density on a bond between two like atoms of a non-metal or metalloid to those atoms.", "Electrons between the atoms, as in an electride, count as an atom's unless the density has a maximum there.", "The values leave out spin–orbit coupling."], "values": {"mean_charges_e": {"La": 1.51, "In": -1.72, "Bi": -1.6, "Te": -1.38}, "charges_of_unlike_sites_e": {"La1": 1.51, "La2": 1.56, "La3": 1.47}, "mean_basin_volumes_Å3": {"La": 25.3, "In": 44.5, "Bi": 45.9, "Te": 44.2}}, "structure": {"cell": {"a": 20.163, "b": 4.602, "c": 9.303, "beta": 102.91}, "sites": [["La", "4i", 0.1632, 0, 0.0835], ["La", "4i", 0.1672, 0, 0.5817], ["La", "4i", 0.5, 0, 0.245], ["In", "2a", 0, 0, 0], ["Bi", "4i", 0.3329, 0, 0.665], ["Te", "2c", 0, 0, 0.5], ["Te", "4i", 0.3313, 0, 0.1666]], "relaxed_in": "r²SCAN+rVV10", "starting_structure": "a calculated one from the Alexandria database"}, "ground_state": {"method": "r²SCAN+rVV10", "program": "our DFT code", "energy_above_hull_meV_per_atom": 31, "magnetic_order": "none"}, "run_times": {"this_property": ["Our DFT code, r²SCAN+rVV10 single point with Bader charges (12 atoms, 240 k-points): 30 s on 16 vCPUs (AMD EPYC)."]}}